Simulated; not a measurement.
{"formula": "La3Ge3Si", "space_group": "Imm2", "property": "optical response and colour of a metal", "method": {"name": "r²SCAN", "program": "dft", "known_error": "In our tests on 21 metals, its reflectance near 633 nm missed the measured one by 4 percentage points in the median, but by 19 to 28 in copper, TiN and AuAl₂, and in an earlier test by 38 in VN."}, "notes": ["The spectrum is that of independent particles, without local fields or spin–orbit coupling. The free electrons' damping isn't calculated, but taken as 0.1 eV. The transitions between bands are smeared by 0.1 eV, and their lifetimes, which would smooth peaks and dips, are left out.", "A reflectance is a flat surface's at normal incidence, and the colour is that of its mirror reflection in daylight. They and ε are means over polarisations. The film is free-standing and has that mean ε, and the sunlight is AM1.5G. The sphere is far smaller than the wavelength, and a value for a range is a mean over photon energy. The dip is the lowest clear local minimum from 390 to 750 nm, and its place is only rough.", "r²SCAN misplaces the f levels of La, so the transitions from or to them are unreliable.", "The lowest plasmon is taken as the first energy at which ε₁ rises through zero with an ε₂ under 2, or under 5 if that zero is sharp. The strongest peak of energy loss can lie far higher. Over 8 eV ε₁ often grazes zero, so the plasmon can be many eV wide, and another zero could have counted. Its energy hasn't been tested against measurement."], "values": {"unscreened_plasma_energy_of_free_electrons_eV": 2.81, "least_unscreened_plasma_energy_over_polarisations_eV": 2.11, "polarisation_of_plasmon_and_onset": "along a", "lowest_plasmon_eV": 13.47, "interband_onset_eV": null, "reflectance_percent": {"450 nm": 43, "550 nm": 41, "633 nm": 44, "650 nm": 45}, "permittivity_at_633_nm": {"ε1": 2.9, "ε2": 14}, "dip_in_reflectance": {"wavelength_nm": 520, "reflectance_percent": 40}, "interband_ε2": {"0.5 eV": 43, "0.75 eV": 29, "1 eV": 29, "1.25 eV": 27, "1.5 eV": 20, "2 eV": 14, "3 eV": 17, "5 eV": 8.6}, "colour_CIELAB": {"L*": 71, "a*": 4, "b*": -1, "C*": 4}, "sunlight_absorbed_by_an_opaque_piece_percent": 49, "daylight_through_a_10_nm_film_percent": 33, "width_of_hyperbolic_range_eV": 0.0, "absorption_of_a_small_sphere_in_water_um2_per_um3": {"400 to 700 nm": 13, "700 to 1350 nm": 6.1}, "mean_interband_ε2_from_800_to_2500_nm": 29}, "structure": {"cell": {"a": 4.104, "b": 4.623, "c": 18.581}, "sites": [["La", "2a", 0, 0, 0], ["La", "2a", 0, 0, 0.36], ["La", "2b", 0, 0.5, 0.6783], ["Ge", "2a", 0, 0, 0.5335], ["Ge", "2a", 0, 0, 0.8303], ["Ge", "2b", 0, 0.5, 0.2435], ["Si", "2b", 0, 0.5, 0.1131]], "relaxed_in": "r²SCAN", "starting_structure": "a calculated one from the Alexandria database"}, "ground_state": {"method": "r²SCAN", "program": "dft", "energy_above_hull_meV_per_atom": 36, "magnetic_order": "none"}, "notes_on_the_results": {"notes": ["The free electrons' plasma energy is 2.81 eV (3.7 along a, 2.1 along b and 2.3 along c). The plasmon is given for light polarised along a, where the crystal conducts best. That polarisation's ε₁ first rises through zero at 1.03 eV, but with an ε₂ of 28 that is too damped to count as a plasmon. The lowest zero that is sharp, or has little loss, is the plasmon at 13.47 eV.", "Up to 8 eV, the mean ε₂ of the transitions between bands has a local peak of 17 at 3.0 eV. For light polarised along a, the ε₂ of the transitions between bands is already over 1 at 0.3 eV, the lowest energy that is looked at, so no onset is given. A clear window, in which it stays under 1 just above the plasmon, is looked for only where the plasmon lies under 5 eV.", "At 633 nm, depending on the polarisation, it reflects 41% along a, 44% along b and 48% along c, a contrast of 7 points.", "The absorption of a small sphere of it in water has no strong, clear peak between 0.5 and 5 eV, but rises to 61 μm² per μm³ by 5 eV. The sphere's plasmon needs ε₁ near −3.5 and a small ε₂.", "From 3.04 eV to 3.93 eV, ε₁ is negative for one polarisation and positive for another, and that is the widest of several such stretches. But to count as hyperbolic it has to be larger in size than ε₂ in both, and no such range is 0.05 eV wide. Within that stretch it comes nearest at 3.56 eV, where ε is −0.53 + 14i along a, 6.7 + 16i along b and −3.6 + 16i along c."]}, "run_times": {"this_property": ["r²SCAN single point with independent-particle optics (7 atoms, 392 k-points, 196-point k-mesh for the optics, 127 bands, k·p interpolation between the k-points): 2.5 min on 4 vCPUs (Intel Xeon)."]}}